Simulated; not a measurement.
{"formula": "Ca2Ni6SiB", "space_group": "R-3m", "property": "plasma frequency and Fermi velocity", "method": {"name": "r²SCAN", "program": "The DFT code and BoltzTraP2 26.3.1", "known_error": "In our tests on 28 metals, its plasma frequencies missed the measured ones by 13% in the median and were mostly too high, most of all in the magnets Fe and FeSn, at 1.7 and 2.6 times the measured."}, "notes": ["BoltzTraP2 interpolated the bands from 489 irreducible k-points. The sums over the Fermi surface are at 300 K, without spin–orbit coupling. The plasma frequency is Drude's, unscreened. All electrons are taken to have one mean free path λ, which isn't calculated. Correlations that make electrons heavier are left out."], "values": {"plasma_frequency_eV": 2.52, "rms_fermi_velocity_1e5_m_per_s": 2.73, "resistivity_times_mean_free_path_1e-16_ohm_m2": 23.8, "lowest_plasma_frequency_eV": 2.38, "highest_plasma_frequency_eV": 2.59, "resistivity_times_mean_free_path_along_best_axis_1e-16_ohm_m2": 22.0, "resistivity_times_mean_free_path_along_worst_axis_1e-16_ohm_m2": 28.3}, "structure": {"cell": {"a": 5.429, "c": 16.41}, "sites": [["Ca", "6c", 0, 0, 0.2833], ["Ni", "18h", 0.1484, 0.8516, 0.1123], ["Si", "3a", 0, 0, 0], ["B", "3b", 0, 0, 0.5]], "relaxed_in": "r²SCAN", "starting_structure": "a calculated one from the Alexandria database"}, "ground_state": {"method": "r²SCAN", "program": "dft", "energy_above_hull_meV_per_atom": 51, "magnetic_order": "none"}, "notes_on_the_results": {"notes": ["The plasma frequency is 2.59 eV in the ab plane and 2.38 along c, with a root mean square of 2.52. On their own k-mesh, these sums have 0.46 states per eV and atom at the Fermi level.", "The resistivity times λ is 22.0 × 10⁻¹⁶ Ω m² in the ab plane and 28.3 along c, with a harmonic mean of 23.8."]}, "run_times": {"this_property": ["r²SCAN single point with band energies (10 atoms, 7×7×7 k-mesh, bands at 72 k-points): 18 s on 4 vCPUs (AMD EPYC).", "r²SCAN single point with band energies, 4 runs (10 atoms, 7×7×7 k-mesh): from 11 s (bands at 165 k-points) to 18 s (bands at 320 k-points) on 16 vCPUs (AMD EPYC), summing to 58 s.", "BoltzTraP2, band interpolation and Boltzmann transport, 3 runs (10 atoms, 7 bands): from 3 s (165 irreducible k-points) to 5 s (489 irreducible k-points) on 4 vCPUs (AMD EPYC), summing to 12 s.", "Together these used 17 vCPU-minutes."]}}